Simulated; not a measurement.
{"formula": "Ba4SeS3", "space_group": "Cmmm", "property": "point defect", "of": {"defect": "F on S's site", "site": ["S", "4e", 0.25, 0.25, 0]}, "method": {"name": "r²SCAN+rVV10 supercell at one k-point, searched from several starting structures in PBEsol, corrected for its size, and set against HSE06's band edges", "program": "VASP 6.6.1, with our DFT code for the band edges and the permittivity, and pydefect 0.10.1 for the correction"}, "notes": ["Charges from +1 to −1 were calculated, in a supercell of 48 atoms whose images lie 12.1 Å apart. There, at one mean-value k-point, away from Γ, VASP relaxed nine defect structures with PBEsol, and then, with r²SCAN+rVV10, the best at each charge that the defect held. A relaxation stops, often at its first step in the second functional, once it is predicted to gain under 4 meV more in the first or 8 meV in the second, and that gain is counted. One that runs out of steps may have up to 50 meV left. The size correction (after Kumagai and Oba) uses a static permittivity of 12.7. Of two sites it is on the one that is lowest at a charge of +1, by 0.00 eV in PBEsol. Its other charges were started only there, and on another site its levels may differ.", "The remaining notes are on the crystal's structure and ground state.", "The gap in r²SCAN+rVV10 is typically 20 to 30% too narrow, by our tests."], "caution": "Some of these results are doubtful; see the notes after them.", "structure": {"cell": {"a": 9.118, "b": 12.894, "c": 4.558}, "sites": [["Ba", "4g", 0.2446, 0, 0], ["Ba", "4j", 0, 0.2473, 0.5], ["Se", "2c", 0.5, 0, 0.5], ["S", "2d", 0, 0, 0.5], ["S", "4e", 0.25, 0.25, 0]], "relaxed_in": "r²SCAN+rVV10", "starting_structure": "a calculated one from the Alexandria database"}, "values": {"host_band_gap_eV": 2.99, "stable_charges": [1, 0], "further_charges_may_be_stable": true, "transition_levels": [{"charges": "+1/0", "above_valence_band_eV": 2.96, "below_conduction_band_eV": 0.04, "kind": "shallow donor"}], "formation_energy_with_fermi_level_at_valence_band_top_eV": {"+1": -2.09, "0": 0.87}, "formation_energy_with_fermi_level_in_mid_gap_eV": -0.59, "growth_for_these_energies": {"favours_the_defect": "most", "chemical_potentials_from_elements_at_0_K_eV": {"F": -6.33, "S": -4.9}, "in_equilibrium_with": ["the phases into which the crystal would decompose, in its place", "elemental Ba", "solid BaS from the Materials Project", "solid BaF₂ from the Materials Project"]}}, "ground_state": {"method": "r²SCAN+rVV10", "program": "our DFT code", "energy_above_hull_meV_per_atom": 5, "magnetic_order": "none"}, "notes_on_the_results": {"notes": ["Aligned by the mean electrostatic potential, HSE06's valence-band top lies 0.37 eV below r²SCAN+rVV10's, and its conduction-band bottom 0.29 eV above r²SCAN+rVV10's, whose gap is 2.33 eV with the supercell's settings. Unless it is said below, a deep level stays put while those edges move, so its depth changes by that edge's shift.", "The level (+1/0) is shallow: no deeper state of its electron was found by a search that began in PBEsol, and a hydrogen-like model with a calculated band mass of 0.41 free-electron masses binds it by roughly 0.035 eV.", "At a charge of +1, it has 3 Ba at 2.75 Å, where S had 6 Ba at 3.22 Å (of which 3 Ba are now 3.90 Å away), and lies 0.8 Å off the site.", "These energies put the crystal 5 meV per atom above its competing phases of other formulas, which is within the functional's error, so it is taken as level with them, which narrows the chemical potentials' range or fixes them.", "At a charge of −1 the extra electrons spread widely from each of the search's usual starting structures that settled in PBEsol, whose conduction band lies too low. So two distorted starting structures were relaxed again at a k-point where that band lies 0.58 eV higher. None gave a settled structure with those electrons localised in the gap. A DX centre isn't ruled out.", "F₂ is taken as no richer than at 1000 K and 1 bar, and all else is at 0 K. With the Fermi level less than 2.09 eV above the valence-band top its energy is below zero, so it would form until it had pushed the Fermi level back.", "Only the nearest neighbours are listed, so longer bonds may be left out. HSE06 often makes so wide a gap too narrow, by a few tenths of an eV or, in the widest, by over 2 eV, so levels may lie further from one edge or both than is given, and one just inside the true gap may be missed. The edges' error also passes into the formation energies of charged states, and of those with a shallow or localised carrier."], "on_the_method": {"known_error": "Twenty donors' levels were 0.15 eV from measured ones on average, but the seven deeper than 0.1 eV were 0.4 off and the worst 1.4; formation energies were 0.5 eV off for Schottky and Frenkel pairs, nearly all in halides, and a like calculation of neutral oxygen vacancies was 0.8 eV off."}}, "run_times": {"this_property": ["Our DFT code, r²SCAN single point, 2 runs (8 atoms): 7 s (32 k-points) and 11 s (128 k-points) on 4 vCPUs (AMD EPYC).", "Our DFT code, r²SCAN single point with band energies, 2 runs (8 atoms, 32 k-points): 9 s (bands at 15 k-points) and 15 s (bands at 63 k-points) on 4 vCPUs (AMD EPYC).", "Our DFT code, HSE06 single point with band energies (8 atoms, 45 k-points, bands at 3 k-points): 53 s on 16 vCPUs (Intel Xeon).", "Our DFT code, r²SCAN single point with band energies (8 atoms, 105 k-points, bands at 4 k-points): 14 s on 4 vCPUs (Intel Xeon).", "Our DFT code, r²SCAN DFPT Γ-point phonons, permittivity and Born charges with their ground state (8 atoms, 54 k-points, further k-points of its own for the field's response): 37 s on 16 vCPUs (Intel Xeon).", "pydefect, finite-size charge corrections, 7 runs: 2 to 4 s each on 4 vCPUs, summing to 17 s.", "Its runs, timed or not, include those on the perfect crystal, and any on an element, but not those behind its hull of competing phases."]}}